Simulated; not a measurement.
{"series": "B (between the sites) paired with another guest in Al", "what_changes": "the other guest", "about": "These values are gathered from the members' own records, and the series may have further members that aren't given here. A pair of members is compared in the methods that have both. The methods disagree on it if two put it in opposite orders, each by more than any stated margin, and it's otherwise too close to tell if one is within that margin. Signs are counted likewise. A percentage is null where the mean size is within the margin. Agreement between methods doesn't show that they're right.", "quantities": [{"quantity": "the greatest binding energy among the forms calculated, positive where the two attract, in eV", "methods_and_checks": ["Plane-wave PAW DFT in VASP 6.6.1, at 0 K and with no zero-point energy, in one periodic supercell of the ideal crystal. The learned potential PET-MAD proposed starts, and r²SCAN relaxed them. PBEsol and RPBE are single points on those structures, scaled to each one's own volume, and might themselves prefer others. r²SCAN is corrected to a denser k-mesh, on which the other two ran self-consistently. All three share r²SCAN's correction for elastic images. Against five measured pairs of substitutional metals in Cu and Ag, r²SCAN's mean error is 0.03 eV (29%), and it missed our mark on their differences, so close members may be out of order. It binds six measured pairs with interstitial guests in Nb and Ta 8 to 80% too weakly, which met our mark for two interstitials, and missed it for an interstitial with a substitutional guest. Compounds haven't been checked. In three tests in Al and Cu, a larger cell moved r²SCAN's values by 0.001 to 0.08 eV (2 to 60%)."], "members": [{"member": "Cu (in place of Al)", "note": "r²SCAN's are 3.59 Å apart. Its own record lists doubts.", "r²SCAN": 0.059, "PBEsol": 0.046, "RPBE": 0.042}, {"member": "N (between the sites)", "note": "r²SCAN's are 3.27 Å apart.", "r²SCAN": 0.278, "PBEsol": 0.221, "RPBE": 0.222}, {"member": "O (between the sites)", "note": "r²SCAN's are 3.22 Å apart.", "r²SCAN": 0.202, "PBEsol": 0.15, "RPBE": 0.152}, {"member": "Ti (in place of Al)", "note": "r²SCAN's are 2.18 Å apart. Its own record lists doubts.", "r²SCAN": 0.313, "PBEsol": 0.297, "RPBE": 0.284}], "agreement": {"margin": 0.02, "all methods": {"on_each_member's_sign": {"agree": 4, "disagree": 0}, "on_each_pair's_order": {"agree": 6, "disagree": 0}}, "PBEsol against r²SCAN": {"on_each_member's_sign": {"agree": 4, "disagree": 0}, "on_each_pair's_order": {"agree": 6, "disagree": 0}, "mean_difference": -0.0345, "mean_absolute_difference_as_percent_of_the_mean_size": 16.2, "mean_absolute_difference_in_changes_between_members_as_percent_of_their_mean_size": 20.0}, "RPBE against r²SCAN": {"on_each_member's_sign": {"agree": 4, "disagree": 0}, "on_each_pair's_order": {"agree": 6, "disagree": 0}, "mean_difference": -0.038, "mean_absolute_difference_as_percent_of_the_mean_size": 17.8, "mean_absolute_difference_in_changes_between_members_as_percent_of_their_mean_size": 16.5}}}, {"quantity": "the binding energy of the closest form calculated (r²SCAN's lowest of any within 0.15 Å of the least distance), positive where the two attract, in eV", "methods_and_checks": ["Plane-wave PAW DFT in VASP 6.6.1, at 0 K and with no zero-point energy, in one periodic supercell of the ideal crystal. The learned potential PET-MAD proposed starts, and r²SCAN relaxed them. PBEsol and RPBE are single points on those structures, scaled to each one's own volume, and might themselves prefer others. r²SCAN is corrected to a denser k-mesh, on which the other two ran self-consistently. All three share r²SCAN's correction for elastic images. Against five measured pairs of substitutional metals in Cu and Ag, r²SCAN's mean error is 0.03 eV (29%), and it missed our mark on their differences, so close members may be out of order. It binds six measured pairs with interstitial guests in Nb and Ta 8 to 80% too weakly, which met our mark for two interstitials, and missed it for an interstitial with a substitutional guest. Compounds haven't been checked. In three tests in Al and Cu, a larger cell moved r²SCAN's values by 0.001 to 0.08 eV (2 to 60%)."], "members": [{"member": "Cu (in place of Al)", "note": "r²SCAN's are 2.11 Å apart. Its own record lists doubts.", "r²SCAN": 0.033, "PBEsol": 0.023, "RPBE": -0.035}, {"member": "N (between the sites)", "note": "r²SCAN's are 1.52 Å apart.", "r²SCAN": -0.409, "PBEsol": -0.327, "RPBE": -0.435}, {"member": "O (between the sites)", "note": "r²SCAN's are 2.62 Å apart.", "r²SCAN": -0.564, "PBEsol": -0.514, "RPBE": -0.496}, {"member": "Ti (in place of Al)", "note": "r²SCAN's are 2.18 Å apart. Its own record lists doubts.", "r²SCAN": 0.313, "PBEsol": 0.297, "RPBE": 0.284}], "agreement": {"margin": 0.02, "all methods": {"on_each_member's_sign": {"agree": 3, "disagree": 1}, "on_each_pair's_order": {"agree": 6, "disagree": 0}}, "PBEsol against r²SCAN": {"on_each_member's_sign": {"agree": 4, "disagree": 0}, "on_each_pair's_order": {"agree": 6, "disagree": 0}, "mean_difference": 0.0265, "mean_absolute_difference_as_percent_of_the_mean_size": 12.0, "mean_absolute_difference_in_changes_between_members_as_percent_of_their_mean_size": 11.5}, "RPBE against r²SCAN": {"on_each_member's_sign": {"agree": 3, "disagree": 1}, "on_each_pair's_order": {"agree": 6, "disagree": 0}, "mean_difference": -0.0138, "mean_absolute_difference_as_percent_of_the_mean_size": 14.5, "mean_absolute_difference_in_changes_between_members_as_percent_of_their_mean_size": 13.4}}}]}